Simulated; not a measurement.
{"property": "capture of carriers at a defect's level", "host": "diamond", "formula": "C", "space_group": "Fd-3m", "defect": "Be on a site of C next to Si on a site of C", "symbol": "Be_C–Si_C", "level": "(-1/-2)", "series": ["Capture at the levels of Be_C–Si_C in diamond", "Capture at the (-1/-2) level of Be_C in diamond, alone and with a neighbouring defect", "Capture at the (-1/-2) level of Si_C in diamond, alone and with a neighbouring defect"], "method": "Every value is calculated by DFT, and not measured, in our plane-wave PAW DFT code. Each is under its method's name: the screened hybrid HSE06; DD-r²SCAN, which is r²SCAN with a share of 1/ε∞ = 0.173 of unscreened exact exchange; the middle-range hybrid HISS; or plain r²SCAN, whose gap is too narrow. The cell has 216 sites, on r²SCAN's lattice, with a shifted 2×2×2 k-mesh and smooth cutoffs centred on 390 eV (HSE06, DD-r²SCAN, HISS and r²SCAN). Each charge's start came from a search of many sites, shapes and spins in r²SCAN and HSE06, on an earlier build. HSE06 relaxed those starts. To find two states that a downhill path joins, one charge's structure is then given the other charge and relaxed. Each method relaxed both states at those spins, and followed each along the line through the minima, with closed shells kept unpolarised. Lower electronic states were searched for at both minima's structures, and not at the other points. The points take a looser SCF tolerance than the default, which moved a test's energy by under 0.2 meV. Where the carrier leaves its orbital on the defect, the difference of the two curves is extended as a straight line. Levels have Kumagai and Oba's correction (Phys. Rev. B 89, 195205), and count from that method's own band edges. Cross-sections follow Alkauskas, Yan and Van de Walle (Phys. Rev. B 90, 075202), on each method's anharmonic curves. All take HSE06's electron–phonon coupling with the bands within 26 meV of the edge, uncorrected for the cell's charge, and a point charge's Sommerfeld factor at HSE06's harmonic mean mass. That analysis is by our own code. There is no spin–orbit coupling, dispersion term, vibrational entropy or narrowing of the gap by vibrations.", "lab_check": {"result": "This kind missed most of the marks that were set before it was compared with measurements. Only its levels passed. The figures are HSE06's, mostly for Si, Ge and GaN, and no gate oxide or silicon nitride was checked.", "levels": "Passed in HSE06 and DD-r²SCAN, and missed in the other two. 55 of 57 were found, and missed by 0.13 eV on average (10% of the gap), and by up to 0.67. DD-r²SCAN's missed by 0.13, HISS's by 0.18 and r²SCAN's by 0.28. Differences within a host missed by 0.14 eV, which is 90% of their mean size, though those over 0.2 eV had the right sign in 93% of pairs. The only three in oxides (Ga₂O₃ and ZnO) were all about 0.4 eV too shallow (34 to 71% of their depth). HSE06's gaps of GaN and AlN are 8% too narrow, and the other hybrids' 5 to 16% too wide. Oxides' gaps may be further off.", "relaxation_energies": "Missed. 20 were too large by 0.17 eV on average (53% of the measured mean), as an offset and not a factor, and the other hybrids' were larger still. In GaN about 0.07 eV of that comes from how the measured ones are defined. Changes within a host were good to 28%, and those over 0.1 eV had the right sign in 96% of pairs. Ten phonon energies were 37% too low, largely as they leave out the ions beyond the cell.", "light": "Missed. All 16 energies were too low, by 0.45 eV on average (17%; DD-r²SCAN's missed by 12% and HISS's by 11%) and by up to 1.3 in ZnO, though changes over 0.2 eV within a host all had the right sign. Ten widths in GaN were within 11% on average, but their order was unreliable.", "cross_sections": "Missed badly. 30 of 44 got a value. The 16 that release under three times their relaxation energy were off by a median factor of 10, and by up to 10⁵. The other 14 were off by a median factor of about 6,000, and by up to 10¹⁰ or more, nearly all too low, as were all 7 at attractive centres.", "barriers": "Missed. The cross-sections' own had a value for only 11, which missed by 0.02 eV on average, or as much as their size. Of the 16 classical barriers on the curves, 8 were under 0.1 eV, and the rest were 0.12 to 2.3 eV. So a high barrier or a small cross-section here doesn't show that the real capture is slow."}, "known_error": "A random sample, of 69 levels of 25 defects, was repeated in HSE06 in a cell about twice as large, at one k-point. In gaps over 2 eV the levels moved by 0.3% of the gap on average, the relaxation energies by 1.5% of their mean and the barriers by 5% of theirs. In narrower gaps those were 1.3%, 7% and 27%, the last mostly in a few cases. Cross-sections typically moved under twofold, but at worst by over 10⁵ (in Ge). By the later, fuller set of those repeats, about one in nine distances between the minima, and one in seven Huang–Rhys factors, moved by 10% or more. Searching 26 crossings in all coordinates changed their barriers by about 20% of their mean, and lowered 5 by over 0.1 eV. In a small cell, VASP's HSE06 repeated 172 sums of the two relaxation energies to 0.3% of their mean in the wider gaps, and to 0.5% in the narrower. In one more it ended in another electronic state, and was 55% higher. A barrier that rests on an extended curve is rough. Searching 61 defects again, with three times the random moves, found a lower state at 7 of their 183 stable charges (4%).", "definitions": "Q is the mass-weighted distance along the straight line from the higher charge's minimum (x = 0) to the lower's (x = 1). A charge's relaxation energy is its energy at the other's structure above its own minimum. Its phonon energy is from the cell's curvature along Q about that minimum, and its Huang–Rhys factor counts the phonons in its relaxation. A barrier on the curves is the least classical energy at which the two states meet, with the carrier at its band's edge. Tunnelling or a crossing off the line can make a real activation energy far lower, and a repulsive centre's field adds to it. Marcus's is (released − λ)²/4λ, for the mean relaxation energy λ, where the two are within twofold. A capture is inverted if it releases more than the final charge's relaxation energy. Light's energies are vertical ones, between the level and that band's edge. They're given where they lie in the gap and both charges keep the carrier on the defect, and don't show that it glows. A width is at half height, for a Gaussian. It takes one vibration along the line for all those in the cell, and so is narrower than they would give wherever soft and stiff ones both take part. A cross-section is for direct capture by many phonons alone, into one final structure, and is the coefficient over √(3kT/m), with the density-of-states mass. It leaves out capture through excited or hydrogen-like states, other vibrations, Auger capture and light, so a real one can be far larger. The carrier is taken to be in its band, though many oxides trap holes by themselves. A host's atom between the sites, with an empty site beside it, has sometimes just swung aside by about 1 Å, with its bonds whole. A small v is a vacancy.", "notes_with_values_in_HSE06_unless_they_name_another_method": ["Some of these results are doubtful; see the notes after them."], "band_gap_eV": {"HSE06": 5.29, "DD-r²SCAN": 5.59, "HISS": 6.02, "r²SCAN": 4.36}, "level_above_valence_band_eV": {"HSE06": 4.41, "DD-r²SCAN": 4.58, "HISS": 4.83, "r²SCAN": 3.93}, "distance_between_the_minima_u½Å": {"HSE06": 0.82, "DD-r²SCAN": 0.8, "HISS": 0.79, "r²SCAN": 0.81}, "longest_move_of_an_atom_Å": {"HSE06": 0.15, "DD-r²SCAN": 0.15, "HISS": 0.14, "r²SCAN": 0.15}, "states": [{"charge": -1, "net_spin_μB": 1, "structure_in_HSE06": "One Be lies 0.46 Å from a 4-fold site of C, with 3 C at 1.60 Å and 1 Si at 1.86 Å. One Si lies on a 4-fold site of C, with 3 C at 1.75 Å and 1 Be at 1.86 Å. Those two atoms are 1.86 Å apart.", "relaxation_energy_eV": {"HSE06": 0.41, "DD-r²SCAN": 0.41, "HISS": 0.42, "r²SCAN": 0.39}, "phonon_energy_meV": {"HSE06": 69, "DD-r²SCAN": 71, "HISS": 73, "r²SCAN": 68}, "Huang_Rhys_factor": {"HSE06": 5.9, "DD-r²SCAN": 5.8, "HISS": 5.7, "r²SCAN": 5.7}}, {"charge": -2, "net_spin_μB": 0, "structure_in_HSE06": "One Be lies 0.31 Å from a 4-fold site of C, with 3 C at 1.61 Å and 1 Si at 1.79 Å. One Si lies on a 4-fold site of C, with 3 C at 1.75 Å and 1 Be at 1.79 Å. Those two atoms are 1.79 Å apart.", "relaxation_energy_eV": {"HSE06": 0.45, "DD-r²SCAN": 0.46, "HISS": 0.47, "r²SCAN": 0.43}, "phonon_energy_meV": {"HSE06": 78, "DD-r²SCAN": 80, "HISS": 83, "r²SCAN": 77}, "Huang_Rhys_factor": {"HSE06": 5.8, "DD-r²SCAN": 5.7, "HISS": 5.7, "r²SCAN": 5.5}}], "electron_capture": {"reaction": "Be_C–Si_C(-1) + e⁻ → Be_C–Si_C(-2)", "centre": "repulsive", "energy_released_eV": {"HSE06": 0.88, "DD-r²SCAN": 1.01, "HISS": 1.19, "r²SCAN": 0.43}, "barrier_on_the_curves_eV": {"r²SCAN": 0.0}, "Marcus's_barrier_eV": {"HSE06": 0.12, "DD-r²SCAN": 0.19, "HISS": 0.31, "r²SCAN": 0.0}, "emitted_light_eV": {"HSE06": 0.43, "DD-r²SCAN": 0.55, "HISS": 0.72}, "its_width_at_0_K_eV": {"HISS": 0.46}, "absorbed_light_that_frees_the_carrier_eV": {"HSE06": 1.29, "DD-r²SCAN": 1.41, "HISS": 1.61, "r²SCAN": 0.82}, "direct_multiphonon_cross_section_at_300_K_cm²": {"HSE06": 3.3e-19, "DD-r²SCAN": 1.2e-19, "HISS": 2.9e-20, "r²SCAN": 1.4e-18}, "its_range_among_the_hybrids_in_decades": 1.1, "in_HSE06": {"coupling_eV_per_u½Å": 0.047, "coupling_taken_at": "Be_C–Si_C(-2)", "Sommerfeld_factor_at_300_K": 0.00065, "coefficient_at_300_K_cm³_per_s": 5.5e-12, "cross_section_cm²": {"150 K": 3e-20, "450 K": 1.1e-18}, "its_activation_energy_near_300_K_eV": 0.08}}, "hole_capture": {"reaction": "Be_C–Si_C(-2) + h⁺ → Be_C–Si_C(-1)", "centre": "attractive", "energy_released_eV": {"HSE06": 4.41, "DD-r²SCAN": 4.58, "HISS": 4.83, "r²SCAN": 3.93}, "barrier_on_the_curves_eV": {"HSE06": "over 2.5", "DD-r²SCAN": "over 2.5", "HISS": "over 2.5", "r²SCAN": "over 2.5"}, "Marcus's_barrier_eV": {"HSE06": "over 2.5", "DD-r²SCAN": "over 2.5", "HISS": "over 2.5", "r²SCAN": "over 2.5"}, "emitted_light_eV": {"HSE06": 4.01, "DD-r²SCAN": 4.17, "HISS": 4.41, "r²SCAN": 3.54}, "its_width_at_0_K_eV": {"HSE06": 0.39, "DD-r²SCAN": 0.4, "HISS": 0.41, "r²SCAN": 0.38}, "absorbed_light_that_frees_the_carrier_eV": {"HSE06": 4.87, "DD-r²SCAN": 5.04, "HISS": 5.3, "r²SCAN": 4.35}, "doubts_on_the_cross_section": "In HSE06 the capture releases over three times its relaxation energy, where one vibration gives far too little, and other routes usually take over. An attractive centre often captures much faster through its hydrogen-like states.", "direct_multiphonon_cross_section_at_300_K_cm²": {"HSE06": "under 1e-24", "DD-r²SCAN": "under 1e-24", "HISS": "under 1e-24", "r²SCAN": "under 1e-24"}, "in_HSE06": {"coupling_eV_per_u½Å": 0.024, "coupling_taken_at": "Be_C–Si_C(-1)", "Sommerfeld_factor_at_300_K": 32.0}}, "agreement_between_methods": {"the_level_lies": {"in the gap's upper half": "HSE06, DD-r²SCAN, HISS and r²SCAN"}, "the_lower_barrier_on_the_curves_is": {"the electron's": "HSE06, DD-r²SCAN, HISS and r²SCAN"}, "the_electron's_capture_is": {"inverted": "HSE06, DD-r²SCAN, HISS and r²SCAN"}, "the_hole's_capture_is": {"inverted": "HSE06, DD-r²SCAN, HISS and r²SCAN"}, "range_of_λ_among_the_hybrids_as_percent_of_its_mean": 4}, "atoms_in_HSE06": {"orbital_that_takes_the_carrier": "By Löwdin's projections at x = 0.5 and one k-point, which can make like atoms differ, it has 50% on Si1 (mostly p), 7% on Be1 (mostly p), 5% on C3 (mostly p), 5% on C1 (mostly p) and 5% on C2 (mostly p), and 3% on the half of the atoms that is furthest from the defect.", "bonds_and_near_distances_that_change_most_Å_from_-1_to_-2": ["Be1–Si1 1.860 → 1.791", "C7–C1 1.533 → 1.498", "C8–C3 1.533 → 1.498", "C9–C2 1.533 → 1.498", "C6–C11 1.522 → 1.502", "C4–C10 1.522 → 1.502"], "columns": "atom | place at x = 0, in Å from the defect's middle | move to x = 1, in Å | moments at x = 0 and 1, in μB", "nearest_atoms": ["Be1 | 0.54 -0.54 0.54 | -0.09 0.09 -0.09 | 0.12 0.00", "Si1 | -0.54 0.54 -0.54 | -0.05 0.04 -0.05 | 0.27 0.00", "C1 | -0.73 -1.23 1.23 | 0.04 -0.02 0.02 | 0.07 0.00", "C2 | 1.23 -1.23 -0.73 | 0.02 -0.02 0.04 | 0.07 0.00", "C3 | 1.23 0.73 1.23 | 0.02 -0.04 0.02 | 0.07 0.00", "C4 | -1.59 1.59 0.38 | -0.03 0.03 -0.02 | 0.02 0.00", "C5 | 0.38 1.59 -1.59 | -0.02 0.03 -0.03 | 0.02 0.00", "C6 | -1.59 -0.38 -1.59 | -0.03 0.02 -0.03 | 0.02 0.00", "C7 | 0.24 -2.07 2.07 | 0.00 -0.01 0.01 | 0.03 0.00", "C8 | 2.07 -0.24 2.07 | 0.01 0.00 0.01 | 0.03 0.00", "C9 | 2.07 -2.07 0.24 | 0.01 -0.01 0.00 | 0.03 0.00", "C10 | -2.42 2.42 -0.60 | -0.02 0.02 0.00 | 0.01 0.00", "C11 | -2.42 0.60 -2.42 | -0.02 0.00 -0.02 | 0.01 0.00"]}, "curves_in_HSE06": {"columns": "x | Q in u½Å | the cell's energy in eV above its own minimum, of Be_C–Si_C(-1) | of Be_C–Si_C(-2). Brackets mark a point that the curve leaves out, as one charge's electrons are changing their state there or before it, and a dash one that wasn't obtained.", "points": ["-2.87 | -2.36 | 2.470 | (4.467)", "-2.01 | -1.66 | 1.368 | (3.212)", "-1.28 | -1.05 | 0.583 | 2.047", "-0.59 | -0.49 | 0.132 | 1.089", "0.00 | 0.00 | 0.000 | 0.455", "0.25 | 0.21 | 0.024 | 0.262", "0.50 | 0.41 | 0.098 | 0.119", "0.75 | 0.62 | 0.225 | 0.030", "1.00 | 0.82 | 0.406 | 0.000", "1.54 | 1.26 | 0.991 | 0.151", "2.07 | 1.70 | 1.840 | 0.613", "2.60 | 2.13 | 2.973 | 1.410", "3.14 | 2.58 | 4.460 | 2.608"]}, "host_crystal": {"primitive_cell_Å": ["0.0000 1.7799 -1.7799", "-1.7799 -1.7799 0.0000", "0.0000 1.7799 1.7799"], "supercell_matrix": [[-3, 0, 3], [-3, 0, -3], [-3, -6, -3]], "nearest_image_Å": 10.7, "means_over_directions_in_r²SCAN": {"optical_permittivity": 5.78, "static_permittivity": 5.78}, "masses_of_one_band_and_valley_in_HSE06": {"electron": {"density_of_states": 0.48, "harmonic_mean": 0.37}, "hole": {"density_of_states": 0.61, "harmonic_mean": 0.33}}}, "notes_on_the_results": {"notes_with_values_in_HSE06_unless_they_name_another_method": ["In the search for starts this pair at -2 lay above its separated parts at every Fermi level, so there it isn't bound, and would last only while they can't move."]}, "run_times": ["HSE06 relaxation and search for lower electronic states in our DFT code, 3 runs (216 atoms): 22 to 25 s each on one H100.", "HSE06 in our DFT code: both charges' relaxations, the points of both curves, and the searches for lower electronic states (216 atoms): 181 s on one H100.", "HSE06 relaxation of the perfect supercell, and band edges in the primitive cell, in our DFT code (216 atoms): 9 s on one H200.", "HSE06 electron–phonon couplings with the band edges in our DFT code (216 atoms): 98 s on one H100.", "DD-r²SCAN in our DFT code: both charges' relaxations, the points of both curves, and the searches for lower electronic states (216 atoms): 194 s on one H100.", "DD-r²SCAN relaxation of the perfect supercell, and band edges in the primitive cell, in our DFT code (216 atoms): 15 s on one H200.", "HISS in our DFT code: both charges' relaxations, the points of both curves, and the searches for lower electronic states (216 atoms): 253 s on one H100.", "HISS relaxation of the perfect supercell, and band edges in the primitive cell, in our DFT code (216 atoms): 27 s on one H200.", "r²SCAN in our DFT code: both charges' relaxations, the points of both curves, and the searches for lower electronic states (216 atoms): 1,085 s on 32 vCPUs (AMD EPYC 9755).", "r²SCAN relaxation of the perfect supercell, and band edges in the primitive cell, in our DFT code (216 atoms): 27 s on 32 vCPUs (Intel Xeon)."]}